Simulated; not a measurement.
{"series": "Loss of X from Sn(OEt)X3 as a radical, in the gas", "what_changes": "the ligand X", "about": "These values are gathered from the members' own records, and the series may have further members that aren't given here. A pair of members is compared in the methods that have both. The methods disagree on it if two put it in opposite orders, each by more than any stated margin, and it's otherwise too close to tell if one is within that margin. Signs are counted likewise. A percentage is null where the mean size is within the margin. Agreement between methods doesn't show that they're right.", "quantities": [{"quantity": "the reaction's enthalpy at 298 K, in kJ/mol", "methods_and_checks": ["Single points, in Gaussian bases, on PBE0-D3(BJ) structures, with shared vibrational and spin–orbit terms. CCSD(T) is in a triple-zeta basis, with MP2's correction to quadruple zeta. A member may never have been made. The check that follows covers only the members that are marked as within it. On 36 measured main-group bond enthalpies (nearly all to H, halogens or alkyls, and none of them to Ga or In), ωB97M-V is off by a mean of 10 kJ/mol (3.1%), and passes the marks that were set beforehand."], "members": [{"member": "SnH3(OEt) (X = H)", "note": "It's within the check.", "ωB97M-V": 309.0, "PBE0-D3(BJ)": 296.2, "r²SCAN-D4": 294.6, "ωB97M(2)": 312.1, "CCSD(T)": 313.4}, {"member": "SnMe3(OEt) (X = Me)", "note": "It's within the check.", "ωB97M-V": 288.8, "PBE0-D3(BJ)": 278.1, "r²SCAN-D4": 257.3, "ωB97M(2)": 293.5, "CCSD(T)": 290.0}, {"member": "SnCl3(OEt) (X = Cl)", "note": "It's within the check.", "ωB97M-V": 353.4, "PBE0-D3(BJ)": 344.3, "r²SCAN-D4": 341.1, "ωB97M(2)": 355.6, "CCSD(T)": 350.6}], "agreement": {"margin": 4.0, "all methods": {"on_each_member's_sign": {"agree": 3, "disagree": 0}, "on_each_pair's_order": {"agree": 3, "disagree": 0}}, "PBE0-D3(BJ) against ωB97M-V": {"on_each_member's_sign": {"agree": 3, "disagree": 0}, "on_each_pair's_order": {"agree": 3, "disagree": 0}, "mean_difference": -10.9, "mean_absolute_difference_as_percent_of_the_mean_size": 3.4, "mean_absolute_difference_in_changes_between_members_as_percent_of_their_mean_size": 5.7}, "r²SCAN-D4 against ωB97M-V": {"on_each_member's_sign": {"agree": 3, "disagree": 0}, "on_each_pair's_order": {"agree": 3, "disagree": 0}, "mean_difference": -19.4, "mean_absolute_difference_as_percent_of_the_mean_size": 6.1, "mean_absolute_difference_in_changes_between_members_as_percent_of_their_mean_size": 29.7}, "ωB97M(2) against ωB97M-V": {"on_each_member's_sign": {"agree": 3, "disagree": 0}, "on_each_pair's_order": {"agree": 3, "disagree": 0}, "mean_difference": 3.33, "mean_absolute_difference_as_percent_of_the_mean_size": 1.1, "mean_absolute_difference_in_changes_between_members_as_percent_of_their_mean_size": 3.9}, "CCSD(T) against ωB97M-V": {"on_each_member's_sign": {"agree": 3, "disagree": 0}, "on_each_pair's_order": {"agree": 3, "disagree": 0}, "mean_difference": 0.933, "mean_absolute_difference_as_percent_of_the_mean_size": 0.9, "mean_absolute_difference_in_changes_between_members_as_percent_of_their_mean_size": 11.1}}}, {"quantity": "the length of the bond that breaks, in Å", "methods_and_checks": ["Relaxed in PBE0-D3(BJ), in the DFT code. On 33 measured gas-phase bond lengths, PBE0-D3(BJ) is off by a mean of 0.009 Å (0.5%), and passes the marks that were set beforehand."], "members": [{"member": "SnH3(OEt) (X = H)", "PBE0-D3(BJ)": 1.711}, {"member": "SnMe3(OEt) (X = Me)", "PBE0-D3(BJ)": 2.142}, {"member": "SnCl3(OEt) (X = Cl)", "PBE0-D3(BJ)": 2.304}]}]}